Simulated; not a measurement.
{"formula": "Ni2IrTe6", "space_group": "C2/m", "property": "relaxed structure and formation energy", "method": {"name": "r²SCAN+rVV10", "program": "dft", "known_error": "On layered crystals in our tests, it missed measured formation enthalpies by 0.08 eV per atom and volumes by 1.9% on average. Its competing phases and elements may have used any of our builds. Put on one zero, their energies agreed within 0.13 meV per atom in nine of ten, but about one magnetic run in fifty ended in another state."}, "notes": ["A learned potential took the relaxation's first steps, and DFT finished it. No distortion of lower symmetry was looked for, except any that an order of spins or orbitals brings, so the crystal may be unstable against one.", "The values with spin–orbit coupling rest on a further run, with no atom moved. All the others leave it out.", "The hull is built from a list of measured and predicted phases of these elements, in the same method. Most of those were relaxed by a learned potential and then loosely by DFT, which in a few left the potential's cell as it was.", "In our tests the cohesive energies of 22 transition metals missed by 0.4 eV per atom on average, and a compound carries its elements' errors in proportion.", "The states at the Fermi level are averaged over about 0.1 eV.", "A label such as Te1 counts that element's sites, in the structure's order.", "The formation energy is relative to ferromagnetic fcc Ni, fcc Ir and trigonal Te."], "values": {"formation_energy_eV_per_atom": -0.274, "energy_above_hull_meV_per_atom": 3, "cohesive_energy_eV_per_atom": 3.88, "band_gap_eV": 0.0, "states_at_fermi_level_per_eV_per_atom": 0.32, "unenhanced_sommerfeld_coefficient_mJ_per_K2_per_mol_of_atoms": 0.76, "density_g_per_cm3": 8.5, "volume_Å3_per_atom": 23.33, "magnetic_order": "none", "formation_energy_with_spin_orbit_eV_per_atom": -0.269, "band_gap_with_spin_orbit_eV": 0.0, "states_at_fermi_level_with_spin_orbit_per_eV_per_atom": 0.35, "dimensions_of_bonding": 2, "is_polar": false, "nearest_neighbours_Å": {"Ni–Te": 2.56, "Ir–Te": 2.63}, "neighbours": {"Ni": "6 Te at 2.56 to 2.64 Å [NiTe₆ octahedron, angles 81 to 100°]", "Ir": "6 Te (2 at 2.63 and 4 at 2.65 Å) [IrTe₆ octahedron, angles 83 to 97°]", "Te1": "2 Ni at 2.58 Å and 1 Ir at 2.63 Å", "Te2": "3 Ni (2 at 2.56 and 1 at 2.59 Å)", "Te3": "1 Ni at 2.64 Å and 2 Ir at 2.65 Å"}, "shortest_distances_of_other_pairs_Å": {"Ni–Ni": 3.85, "Ir–Ir": 3.91, "Ni–Ir": 3.92}, "lowest_mixture_of_other_formulas": [{"formula": "NiTe2", "space_group": "P-3m1", "share_of_atoms": 0.667, "formation_energy_eV_per_atom": -0.245, "structure_is_from": "the Materials Project"}, {"formula": "IrTe2", "space_group": "C2/m", "share_of_atoms": 0.333, "formation_energy_eV_per_atom": -0.341, "structure_is_from": "the Materials Project"}], "energy_above_that_mixture_meV_per_atom": 3}, "structure": {"cell": {"a": 20.226, "b": 3.906, "c": 5.317, "beta": 90.69}, "sites": [["Ni", "4i", 0.3321, 0, 0.0053], ["Ir", "2a", 0, 0, 0], ["Te", "4i", 0.1148, 0, 0.2378], ["Te", "4i", 0.2208, 0, 0.7606], ["Te", "4i", 0.4449, 0, 0.2605]], "relaxed_in": "r²SCAN+rVV10", "before_relaxation": {"source": "a calculated one from the Alexandria database", "space_group": "C2/m", "cell": {"a": 20.433, "b": 3.948, "c": 5.356, "beta": 90.02}, "sites": [["Ni", "4i", 0.3321, 0, 0.005], ["Ir", "2a", 0, 0, 0], ["Te", "4i", 0.1138, 0, 0.238], ["Te", "4i", 0.2219, 0, 0.7612], ["Te", "4i", 0.4435, 0, 0.2582]]}}, "notes_on_the_results": {"notes": ["Through its 6 Te, Ni shares edges with 4 Ni and 2 Ir. Through its 6 Te, Ir shares edges with 4 Ni and 2 Ir.", "The strongest bonds, judged by their lengths, form layers, and the shortest contact between those is Te–Te at 3.36 Å.", "Another structure of this formula, one built by analogy with a form of Ni₂RhTe₆, in space group P-31m, lies 2 meV per atom below the crystal, which counts as a tie, and has nearly the same volume.", "No lower state came from starting with parallel or opposed spins."]}, "run_times": {"relaxation_and_ground_state": ["The learned potential PET-OMat, first guess at the structure, which DFT may not use (9 atoms): 8 s on 4 vCPUs (AMD EPYC).", "r²SCAN+rVV10 single point, 3 runs (9 atoms): from 11 s (160 k-points, light settings) to 17 s (48 k-points, spin-polarised) on 4 vCPUs (AMD EPYC), summing to 43 s.", "r²SCAN+rVV10 single point, 8 runs (spin-polarised, light settings): from 8 s (9 atoms, 160 k-points) to 39 s (18 atoms, 100 k-points) on 16 vCPUs (AMD EPYC), summing to 2.4 min.", "r²SCAN+rVV10 relaxation, 2 runs (9 atoms): 23 s (200 k-points, 8 steps) and 23 s (450 k-points, 5 steps) on 16 vCPUs.", "r²SCAN+rVV10 single point with band energies (9 atoms, 200 k-points, bands at 324 k-points): 21 s on 16 vCPUs (AMD EPYC).", "r²SCAN+rVV10 single point with density of states (9 atoms, 100 k-points, 800-point k-mesh for the density of states): 15 s on 16 vCPUs (AMD EPYC).", "r²SCAN+rVV10+SOC single point with density of states (9 atoms, 100 k-points, 800-point k-mesh for the density of states): 41 s on 16 vCPUs (AMD EPYC).", "Together these used 75 vCPU-minutes."]}}